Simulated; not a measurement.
{"formula": "LaSb5O12", "space_group": "R-3m", "property": "surface energy and band edges", "of": {"face": "(0 0 0 1)", "terminations": ["Sb, with 3 O at 1.06 Å beneath it as cut", "Sb, with La at 0.24 Å and 3 O at 1.06 Å beneath it as cut"]}, "method": {"name": "r²SCAN on a slab", "program": "dft"}, "notes": ["The cut isn't flat, but goes round some atoms.", "The cut breaks 13.0 La–O (2.68 to 2.72 Å) bonds per nm², for the two new faces together.", "The slab's two sides differ, so its energy and stress are their means, and any pair of numbers is in the order of the terminations.", "The slab is bare and stoichiometric. A learned potential (PET-OMat) chose its cut.", "The values leave out spin–orbit coupling.", "The remaining notes are on the crystal's structure and ground state.", "The gap in r²SCAN is typically 20 to 30% too narrow, by our tests."], "caution": "Some of these results are doubtful; see the notes after them.", "structure": {"cell": {"a": 7.306, "c": 16.551}, "sites": [["La", "3a", 0, 0, 0], ["Sb", "6c", 0, 0, 0.3476], ["Sb", "9d", 0.5, 0, 0.5], ["O", "18h", 0.1247, 0.8753, 0.1338], ["O", "18h", 0.1316, 0.8684, 0.7167]], "relaxed_in": "r²SCAN", "starting_structure": "a measured one from the Crystallography Open Database", "slab": {"atoms": 54, "thickness_A": 16.6, "surface_cell": {"a": 7.31, "b": 7.31, "gamma": 120.0}}}, "values": {"mean_surface_energy_J_per_m2": null, "ionisation_energy_eV": null, "electron_affinity_eV": null}, "ground_state": {"method": "r²SCAN", "program": "dft", "energy_above_hull_meV_per_atom": 0, "magnetic_order": "none"}, "notes_on_the_results": {"notes": ["As cut, the slab has an electric field inside, from a polar cut or from charge that passes between its sides, and it wasn't relaxed. Another termination of this face needn't have one. Such a field tilts a slab's levels, and makes its energy depend on its thickness. So its figures are unreliable, and none is given as a value."], "on_the_method": {"known_error": "None applies, since it gives no value."}}, "run_times": {"this_property": ["The learned potential PET-OMat, first guess at the structure, which DFT may not use (18 atoms): 9 s on 4 vCPUs (Intel Xeon).", "The learned potential PET-OMat, screening and relaxations of candidate slabs, 4 runs (at most 128 atoms): from 3.0 min (1 face) to 7.3 min (12 faces) on 16 vCPUs, summing to 18 min.", "r²SCAN single point, 18 runs: from 10 s (36 atoms, 30 k-points) to 5.2 min (90 atoms, 48 k-points, cell with vacuum) on 16 vCPUs (AMD EPYC), summing to 18 min.", "r²SCAN single point, 6 runs: from 13 s (18 atoms, 45 k-points) to 2.2 min (54 atoms, 9 k-points, cell with vacuum) on 4 vCPUs (AMD EPYC), summing to 4.2 min.", "r²SCAN relaxation in a fixed cell, 6 runs (cell with vacuum): from 46 s (54 atoms, 6 k-points, 7 steps) to 2.4 min (108 atoms, 6 k-points, 6 steps) on 16 vCPUs (AMD EPYC), summing to 8.9 min.", "r²SCAN single point with band energies, 3 runs (cell with vacuum): from 97 s (72 atoms, 9 k-points, bands at 20 k-points) to 2.7 min (108 atoms, 6 k-points, bands at 14 k-points) on 16 vCPUs (AMD EPYC), summing to 6.0 min.", "r²SCAN single point with band energies (18 atoms, 3×3×3 k-mesh, bands at 1 k-point): 9 s on 4 vCPUs (AMD EPYC).", "HSE06 single point with band energies (18 atoms, 3×3×3 k-mesh, bands at 5 k-points): 26 s on 16 vCPUs (AMD EPYC).", "HSE06 single point, 3 runs (cell with vacuum): from 19 min (72 atoms, 2 k-points) to 76 min (54 atoms, 4 k-points) on 16 vCPUs (AMD EPYC), summing to 1.9 h.", "Together these used 44 vCPU-hours.", "These runs were for 6 cuts of its faces together."]}}